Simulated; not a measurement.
{"formula": "Ba2Y(CO3)2F3", "space_group": "Pbcn", "property": "point defect", "of": {"defect": "Fe on Y's site"}, "method": {"name": "r²SCAN supercell at one k-point, searched from several starting structures in PBEsol, corrected for its size, and set against HSE06's band edges", "program": "VASP 6.6.1, with our DFT code for the band edges and the permittivity, and pydefect 0.10.1 for the correction", "known_error": "Twenty-nine levels of Ti to Cu, nearly all in tetrahedral semiconductors, were 0.2 eV from measured ones on average, but both in gaps of over 3.5 eV were 0.8 too high; formation energies were 0.5 eV off for Schottky and Frenkel pairs, nearly all in halides, and a like calculation of neutral oxygen vacancies was 0.8 eV off."}, "notes": ["Charges from +3 to −3 were calculated, in a supercell of 112 atoms whose images lie 11.7 Å apart. There, at one mean-value k-point, away from Γ, VASP relaxed 46 defect structures with PBEsol, and then, with r²SCAN, the best at each charge that the defect held. A relaxation stops, often at its first step in the second functional, once it is predicted to gain under 4 meV more in the first or 8 meV in the second, and that gain is counted. One that runs out of steps may have up to 50 meV left. The size correction (after Kumagai and Oba) uses a static permittivity of 7.8 to 9.8 by axis.", "Only the nearest neighbours are listed, so longer bonds may be left out.", "The remaining notes are on the crystal's structure and ground state.", "The gap in r²SCAN is typically 20 to 30% too narrow, by our tests."], "caution": "Some of these results are doubtful; see the notes after them.", "values": {"stable_charges": null, "transition_levels": null, "formation_energy_with_fermi_level_at_valence_band_top_eV": null, "formation_energy_with_fermi_level_in_mid_gap_eV": null}, "structure": {"cell": {"a": 9.467, "b": 6.96, "c": 11.805}, "sites": [["Ba", "8d", 0.1203, 0.2382, 0.0711], ["Y", "4c", 0, 0.7726, 0.25], ["C", "8d", 0.1943, 0.4795, 0.3204], ["O", "8d", 0.0894, 0.4797, 0.8862], ["O", "8d", 0.1876, 0.4562, 0.7176], ["O", "8d", 0.202, 0.1197, 0.8552], ["F", "4c", 0, 0.1003, 0.25], ["F", "8d", 0.0941, 0.1504, 0.578]], "relaxed_in": "r²SCAN", "starting_structure": "a measured one from the Crystallography Open Database"}, "ground_state": {"method": "r²SCAN", "program": "our DFT code", "energy_above_hull_meV_per_atom": 0, "magnetic_order": "none"}, "notes_on_the_results": {"notes": ["The band edges are HSE06's, by our DFT code, 7.4 eV apart. Aligned by the mean electrostatic potential, HSE06's valence-band top lies 0.88 eV below r²SCAN's, and its conduction-band bottom 0.44 eV above r²SCAN's, whose gap is 6.05 eV with the supercell's settings. Unless it is said below, a deep level stays put while those edges move, so its depth changes by that edge's shift.", "The defect's levels aren't settled, since at a charge of +3 and +2 a run didn't finish or didn't settle.", "The study goes on without counting those runs of the defect, so none of the numbers below is settled. That leaves no calculated state at a charge of +3 and +2, though one there may be stable. It may lie far lower, so any formation energy below may be far too high, and any charge beyond those that were calculated is a guess. As the Fermi level rises through the gap, the defect's charge goes from +1 to 0, then −1, then −2, then −3. (+1/0) lies 0.75 eV above the valence-band top and 6.62 eV below the conduction-band bottom. (0/−1) lies 3.38 eV above the valence-band top and 3.99 eV below the conduction-band bottom. (−1/−2) lies 6.21 eV above the valence-band top and 1.15 eV below the conduction-band bottom. (−2/−3) lies 6.64 eV above the valence-band top and 0.72 eV below the conduction-band bottom.", "At a charge of −1, with four unpaired electrons and 95% of the atoms' spin on one Fe, it has 3 F at 2.22 Å and 4 O at 2.23 to 2.28 Å, where Y had 3 F at 2.28 Å and 6 O at 2.40 to 2.53 Å (of which 2 O are now 3.13 Å away). At a charge of −2, with five unpaired electrons and 82% of the atoms' spin on one Fe, it has 3 F at 2.09 to 2.27 Å and 4 O at 2.26 to 2.29 Å, where Y had 3 F at 2.28 Å and 6 O at 2.40 to 2.53 Å (of which 2 O are now 3.09 to 3.13 Å away). At a charge of 0, with five unpaired electrons and 86% of the atoms' spin on one Fe, it has 3 F at 2.02 to 2.09 Å and 4 O at 2.17 Å, where Y had 3 F at 2.28 Å and 6 O at 2.40 to 2.53 Å (of which 2 O are now 3.06 Å away). At a charge of +1, with four unpaired electrons and 76% of the atoms' spin on one Fe, it has 3 F at 1.97 to 2.00 Å and 3 O at 1.98 to 2.06 Å, where Y had 3 F at 2.28 Å and 6 O at 2.40 to 2.53 Å (of which 3 O are now 3.04 to 3.57 Å away), and lies 0.5 Å off the site, and 3 O atoms have moved 0.8 to 1.1 Å off their sites. At a charge of −3, with four unpaired electrons and 80% of the atoms' spin on one Fe, it has 2 O at 2.13 Å and 2 F at 2.31 to 2.47 Å, where Y had 3 F at 2.28 Å and 6 O at 2.40 to 2.53 Å (of which 4 O are now 2.67 to 3.35 Å away and 1 F is now 2.68 Å away), and lies 0.5 Å off the site.", "Formation energy, not settled: 0.49 eV with the Fermi level in mid-gap (0.05 eV at the valence-band top and −5.07 eV at the conduction-band bottom), under the conditions of growth that favour the defect most, with chemical potentials, counted from the elements at 0 K, of −1.15 eV for Fe and −8.41 eV for Y, in equilibrium with solid BaCO₃ from the Materials Project, solid CO₂ from the Materials Project, solid Fe₂O₃ from the Materials Project and solid Ba₄Y₃F₁₇ from the Materials Project. Where the energy is below zero, the defect would form until it had moved the Fermi level.", "At a charge of 0 the defect can capture an electron from the conduction-band bottom, which frees 3.99 eV. Its luminescence isn't settled, since its levels aren't, so these numbers are only for information. The atoms then move, by 2.5 amu^½ Å in mass-weighted distance, and give 1.19 eV to phonons, so the emission peaks at 2.80 eV. Of that relaxation, 0.43 eV is the correction for the cell's size, mostly for the ions' polarisation beyond it. The motion and its forces are only those within the cell. By the forces that set off that motion, the phonons' mean energy is 78 meV, and so the Huang–Rhys factor is 15. That makes the band 0.71 eV wide at half its height in the cold, and 0.75 eV at 300 K. The two states' parabolas cross 1.6 eV up, which is the classical barrier to capture without light. Any error in HSE06's gap passes into these energies.", "At a charge of +3, +2, 0 and −3 at least one starting structure didn't settle, or rearranged the whole cell, and is left out. Where Fe has a partly filled d or f shell, its levels are less sure, since r²SCAN misplaces such a shell. The spin isn't settled, since with three unpaired electrons the charge of −2 lies only about 0.06 eV higher than with five.", "These further numbers aren't settled. A state at a charge of +2 isn't counted, since the run of another spin didn't settle, and some of the charge is in a band. If it is counted, then by r²SCAN's own states, at +2, +1, 0, −1, −2 and −3, the uncounted state at a charge of +2 misses being stable by 0.29 eV. A carrier in a wide orbital is counted from its band edge there, and moves with it from r²SCAN to HSE06. The energy of so spread a hole depends on the cell. At its one k-point, the perfect crystal's highest filled level lies 0.02 eV below the valence-band top."]}, "run_times": {"this_property": ["Our DFT code, r²SCAN single point (56 atoms, 12 k-points): 17 s on 4 vCPUs (AMD EPYC 9R45).", "Our DFT code, HSE06 single point with band energies (56 atoms, 8 k-points, bands at 5 k-points): 6.5 min on 32 vCPUs (AMD EPYC).", "Our DFT code, r²SCAN single point with band energies (56 atoms, 45 k-points, bands at 4 k-points): 25 s on 16 vCPUs (AMD EPYC).", "Our DFT code, r²SCAN DFPT Γ-point phonons, permittivity and Born charges with their ground state (56 atoms, 12 k-points, further k-points of its own for the field's response): 4.3 min on 16 vCPUs (AMD EPYC).", "pydefect, finite-size charge corrections, 51 runs: 1 to 4 s each on 4 vCPUs, summing to 2.1 min.", "Its runs, timed or not, include those on the perfect crystal, and any on an element, but not those behind its hull of competing phases."]}}